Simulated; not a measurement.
{"formula": "AgZnScF6", "space_group": "P-31c", "property": "surface energy and band edges", "of": {"face": "(1 0 -1 0)", "termination": "half a plane of Ag2F4, with ZnSc at 1.57 Å beneath it as cut"}, "method": {"name": "r²SCAN on a slab, with HSE06 for the band edges that are marked so", "program": "dft", "known_error": "In our tests on ten faces, ionisation energies were on average 0.4 eV off in HSE06 and 0.8 in r²SCAN, and up to 1.1 and 1.7 too low (MgO), and seven faces' affinities 0.3 and 0.4 eV off on average, and up to 0.9 and 1.2; the surface energy is untested."}, "notes": ["The cut leaves half of one plane on each side, and a face that ends in a whole plane can have very different values.", "The cut breaks 7.3 Ag–F (2.47 Å), 3.7 Sc–F (2.03 Å) and 3.7 Zn–F (2.04 Å) bonds per nm², for the two new faces together.", "The slab is bare and stoichiometric. A learned potential (PET-OMat) chose its cut and starting positions, from which r²SCAN relaxed it, with its middle held. A reconstruction may have been missed.", "The remaining notes are on the crystal's structure and ground state.", "r²SCAN puts Cu's and Ag's filled d levels too high, so such a compound's gap is typically 1 to 2 eV too narrow, and can close."], "structure": {"cell": {"a": 5.444, "c": 10.007}, "sites": [["Ag", "2b", 0, 0, 0], ["Zn", "2c", "1/3", "2/3", 0.25], ["Sc", "2d", "2/3", "1/3", 0.25], ["F", "12i", 0.0014, 0.3727, 0.642]], "relaxed_in": "r²SCAN", "starting_structure": "a calculated one from the Alexandria database", "slab": {"atoms": 90, "thickness_A": 23.6, "surface_cell": {"a": 5.44, "b": 10.01, "gamma": 90.0}}}, "values": {"surface_energy_J_per_m2": 0.61, "ionisation_energy_eV": 6.67, "electron_affinity_eV": 3.5, "ionisation_energy_hse06_eV": 7.79, "electron_affinity_hse06_eV": 3.04, "gap_at_face_eV": 3.18, "tensile_surface_stress_averaged_over_directions_N_per_m": 0.1, "outer_atoms_move_out_from_slab_middle_A": {"F": -0.09, "Ag": -0.1}}, "ground_state": {"method": "r²SCAN", "program": "dft", "energy_above_hull_meV_per_atom": 49, "magnetic_order": "none"}, "notes_on_the_results": {"notes": ["Another cut of this face gives 0.58 J/m²."]}, "run_times": {"this_property": ["The learned potential PET-OMat, first guess at the structure, which DFT may not use (18 atoms): 15 s on 4 vCPUs (AMD EPYC).", "The learned potential PET-OMat, screening and relaxations of candidate slabs, 3 runs (at most 128 atoms): from 2.0 min (1 face) to 16 min (13 faces) on 16 vCPUs, summing to 20 min.", "r²SCAN relaxation in a fixed cell, 8 runs (6 k-points, cell with vacuum): from 15 s (54 atoms, 7 steps) to 70 s (90 atoms, 5 steps) on 16 vCPUs, summing to 4.8 min.", "r²SCAN single point, 13 runs: from 9 s (72 atoms, 6 k-points, cell with vacuum) to 93 s (108 atoms, 12 k-points, cell with vacuum) on 16 vCPUs, summing to 7.6 min.", "r²SCAN single point, 2 runs (18 atoms): 16 s (48 k-points) and 18 s (56 k-points) on 4 vCPUs (Intel Xeon).", "r²SCAN single point with band energies, 4 runs (bands at 22 k-points, cell with vacuum): from 71 s to 3.6 min (both of those: 90 atoms, 8 k-points) on 16 vCPUs, summing to 9.8 min.", "r²SCAN single point with band energies (18 atoms, 32 k-points, bands at 1 k-point): 9 s on 4 vCPUs (Intel Xeon).", "HSE06 single point with band energies (18 atoms, 32 k-points, bands at 2 k-points): 25 s on 16 vCPUs (AMD EPYC).", "HSE06 single point, 4 runs (cell with vacuum): from 69 s (54 atoms, 6 k-points) to 4.1 min (72 atoms, 6 k-points) on 16 vCPUs, summing to 11 min.", "Together these used 14 vCPU-hours.", "These runs were for 4 cuts of its faces together."]}}